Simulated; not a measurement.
{"formula": "Cu3P", "space_group": "P6_3cm", "property": "relaxed structure and formation energy", "method": {"name": "r²SCAN", "program": "dft", "known_error": "On compounds other than oxides and halides in our tests, it missed measured formation enthalpies by 0.06 eV per atom and volumes by 1.6% on average. Its competing phases and elements may have used any of our builds. Put on one zero, their energies agreed within 0.13 meV per atom in nine of ten, but about one magnetic run in fifty ended in another state."}, "notes": ["A learned potential took the relaxation's first steps, and DFT finished it. No distortion of lower symmetry was looked for, except any that an order of spins or orbitals brings, so the crystal may be unstable against one.", "The hull is built from a list of measured and predicted phases of these elements, in the same method. Most of those were relaxed by a learned potential and then loosely by DFT, which in a few left the potential's cell as it was.", "In our tests the cohesive energies of 22 transition metals missed by 0.4 eV per atom on average, and a compound carries its elements' errors in proportion.", "The states at the Fermi level are averaged over about 0.1 eV.", "A label such as Cu1 counts that element's sites, in the structure's order.", "The formation energy is relative to fcc Cu and black P (measured enthalpies usually start from red P or else from white P, which lies higher).", "A real form can lie above another if it is made at high pressure or temperature. DFT can also misrank two forms, as r²SCAN puts rutile above anatase, and hcp Co above bcc."], "structure": {"cell": {"a": 6.911, "c": 7.131}, "sites": [["Cu", "2a", 0, 0, 0], ["Cu", "4b", "1/3", "2/3", 0.138], ["Cu", "6c", 0.2725, 0, 0.25], ["Cu", "6c", 0.3827, 0, 0.9014], ["P", "6c", 0.3311, 0, 0.5763]], "relaxed_in": "r²SCAN", "before_relaxation": {"source": "a calculated one from the Materials Project", "space_group": "P6_3cm", "cell": {"a": 6.896, "c": 7.139}, "sites": [["Cu", "2a", 0, 0, 0], ["Cu", "4b", "1/3", "2/3", 0.1401], ["Cu", "6c", 0.2732, 0, 0.25], ["Cu", "6c", 0.3837, 0, 0.8995], ["P", "6c", 0.331, 0, 0.5763]]}}, "values": {"formation_energy_eV_per_atom": -0.042, "energy_above_hull_meV_per_atom": 50, "cohesive_energy_eV_per_atom": 3.81, "band_gap_eV": 0.0, "states_at_fermi_level_per_eV_per_atom": 0.07, "unenhanced_sommerfeld_coefficient_mJ_per_K2_per_mol_of_atoms": 0.18, "density_g_per_cm3": 7.49, "volume_Å3_per_atom": 12.29, "magnetic_order": "none", "dimensions_of_bonding": 3, "is_polar": true, "nearest_neighbours_Å": {"Cu–P": 2.34}, "neighbours": {"Cu1": "3 P at 2.35 Å and 9 Cu (6 at 2.59 and 3 at 2.74 Å)", "Cu2": "3 P at 2.35 Å and 9 Cu (3 at 2.66, 3 at 2.74 and 3 at 2.86 Å)", "Cu3": "3 P (1 at 2.36 and 2 at 2.45 Å) and 8 Cu at 2.59 to 2.66 Å [1 more P at 3.01 Å]", "Cu4": "4 P (1 at 2.34, 1 at 2.35 and 2 at 2.78 Å) and 9 Cu at 2.59 to 2.86 Å [CuP₄ tetrahedron, uneven bonds, angles 91 to 131°]", "P": "10 Cu (8 at 2.34 to 2.45 and 2 at 2.78 Å)"}, "lowest_mixture_of_other_formulas": [{"formula": "Cu2P", "space_group": "Fm-3m", "share_of_atoms": 0.75, "formation_energy_eV_per_atom": -0.123, "structure_is_from": "Alexandria"}, {"formula": "Cu", "share_of_atoms": 0.25}], "energy_above_that_mixture_meV_per_atom": 50}, "measured": ["Measured: density 7.147 g/cm³.", "Measured: formation enthalpy -151.5 kJ/mol (298 K).", "Measured: formation enthalpy -36.2 kcal/mol (298 K).", "Measured: formation enthalpy -0.347 eV/atom.", "Measured: volume 12.48 Å³/atom (diffraction).", "Measured: volume 12.61 Å³/atom (diffraction)."], "notes_on_the_results": {"notes": ["Through its 3 to 4 P, each Cu shares edges with 3 to 6 Cu, and corners with 15 to 24 Cu (Cu–P–Cu 67 to 179°).", "Another structure of this formula, one built by analogy with a form of Cu₃As, in space group I-43d, lies 39 meV per atom below the crystal. That structure has a formation energy of −0.081 eV per atom and 12.7 Å³ per atom, and is listed with 32 atoms in its primitive cell. On its own mesh of k-points, that structure's gap is zero in r²SCAN.", "The relaxed crystal is itself among the listed phases, one from the Materials Project, and the Materials Project or the COD lists a sample in its space group.", "No lower state came from starting with parallel spins.", "It has no gap, as the valence and conduction bands overlap, by at least 0.46 eV."]}, "run_times": {"relaxation_and_ground_state": ["r²SCAN single point, 2 runs (24 atoms): 43 s (5×5×5 k-mesh, light settings) and 50 s (4×4×4 k-mesh, spin-polarised) on 4 vCPUs (AMD EPYC).", "r²SCAN single point, 3 runs (24 atoms): from 18 s (5×5×5 k-mesh, spin-polarised, light settings) to 25 s (7×7×7 k-mesh) on 16 vCPUs (AMD EPYC), summing to 63 s.", "r²SCAN relaxation (24 atoms, 6×6×6 k-mesh, 6 steps): 40 s on 16 vCPUs (AMD EPYC).", "r²SCAN single point with band energies, 4 runs (24 atoms, 6×6×6 k-mesh): from 23 s (bands at 20 k-points) to 79 s (bands at 238 k-points) on 16 vCPUs (AMD EPYC), summing to 2.8 min.", "Together these used 79 vCPU-minutes."]}}